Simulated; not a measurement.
{"formula": "SrBi2Se4", "space_group": "Cmcm", "property": "band gap", "method": {"name": "HSE06, without phonons or spin–orbit coupling, but for the values that name the coupling", "program": "dft", "known_error": "In our tests on 56 compounds of Tl, Pb or Bi, HSE06 without spin–orbit coupling missed the measured gap by 0.5 eV on average, and was usually too wide."}, "notes": ["The change that spin–orbit coupling makes to the gap is from HSE06 made self-consistent with it.", "The gap with the coupling is the one to compare with measurement.", "In our tests on 16 gaps under 4 eV, HSE06 with the coupling was 0.2 eV narrower than measured on average, and it can be 1 eV narrower in an ionic crystal.", "Coordinates of k are in the reciprocal axes of the conventional cell.", "The remaining notes are on the crystal's structure and ground state.", "The ground state's two gaps alone don't show whether spin–orbit coupling has inverted the bands."], "caution": "Some of these results are doubtful; see the notes after them.", "structure": {"cell": {"a": 4.18, "b": 13.761, "c": 14.245}, "sites": [["Sr", "4c", 0, 0.1133, 0.25], ["Bi", "8f", 0, 0.3656, 0.0713], ["Se", "4a", 0, 0, 0], ["Se", "4c", 0, 0.4545, 0.25], ["Se", "8f", 0, 0.2732, 0.6183]], "relaxed_in": "r²SCAN+rVV10", "starting_structure": "a calculated one from the Alexandria database"}, "values": {"band_gap_eV": 1.19, "gap_type": "direct", "valence_top_at": "zone-boundary point k = (0, 1, 0)", "conduction_bottom_at": "zone-boundary point k = (0, 1, 0)", "least_direct_gap_eV": 1.19, "band_gap_with_spin_orbit_eV": 0.34, "least_direct_gap_with_spin_orbit_eV": 0.34}, "ground_state": {"method": "r²SCAN+rVV10", "program": "dft", "energy_above_hull_meV_per_atom": 34, "band_gap_eV": 0.97, "band_gap_with_spin_orbit_eV": 0.21, "magnetic_order": "none"}, "notes_on_the_results": {"notes": ["In so narrow a gap the coupling may have inverted the bands, which this calculation doesn't check."]}, "run_times": {"this_property": ["HSE06 single point with band energies (14 atoms, 40 k-points, bands at 4 k-points): 28 s on 32 vCPUs (AMD EPYC).", "HSE06 single point with band energies, 2 runs (14 atoms, bands at 4 k-points): 19 s (12 k-points) and 30 s (24 k-points) on 16 vCPUs (AMD EPYC).", "HSE06+SOC single point (14 atoms, 24 k-points): 2.5 min on 32 vCPUs (AMD EPYC).", "HSE06+SOC single point with band energies, 2 runs (14 atoms, 24 k-points, bands at 4 k-points): 3.6 to 3.8 min each on 32 vCPUs (AMD EPYC).", "Together these used 5.8 vCPU-hours."]}}